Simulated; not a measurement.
{"formula": "CoCrTe6", "space_group": "R-3", "property": "plasma frequency and Fermi velocity", "method": {"name": "r²SCAN", "program": "The DFT code and BoltzTraP2 26.3.1", "known_error": "In our tests on 28 metals, its plasma frequencies missed the measured ones by 13% in the median and were mostly too high, most of all in the magnets Fe and FeSn, at 1.7 and 2.6 times the measured."}, "notes": ["BoltzTraP2 interpolated the bands from 15661 irreducible k-points. The sums over the Fermi surface are at 300 K, without spin–orbit coupling, averaged over magnetic domains. The plasma frequency is Drude's, unscreened. All electrons are taken to have one mean free path λ, which isn't calculated. Correlations that make electrons heavier are left out.", "These are the figures of the magnetic order that is given, and can change much with that order.", "The remaining notes are on the crystal's structure and ground state.", "r²SCAN can give a metal moments that are too large, or that the real one lacks, and can choose the wrong order."], "values": {"plasma_frequency_eV": 2.13, "rms_fermi_velocity_1e5_m_per_s": 3.47, "resistivity_times_mean_free_path_1e-16_ohm_m2": 40.8, "lowest_plasma_frequency_eV": 2.04, "highest_plasma_frequency_eV": 2.3, "resistivity_times_mean_free_path_along_best_axis_1e-16_ohm_m2": 34.5, "resistivity_times_mean_free_path_along_worst_axis_1e-16_ohm_m2": 44.9}, "structure": {"cell": {"a": 6.732, "c": 15.552}, "sites": [["Co", "3a", 0, 0, 0], ["Cr", "3b", 0, 0, 0.5], ["Te", "18f", 0.0045, 0.3673, 0.42]], "relaxed_in": "r²SCAN", "starting_structure": "a calculated one from the Alexandria database"}, "ground_state": {"method": "r²SCAN", "program": "dft", "energy_above_hull_meV_per_atom": 138, "magnetic_order": "antiferromagnetic"}, "notes_on_the_results": {"notes": ["The plasma frequency is 2.04 eV in the ab plane and 2.30 along c, with a root mean square of 2.13. On their own k-mesh, these sums have 0.37 states per eV and atom at the Fermi level.", "The resistivity times λ is 44.9 × 10⁻¹⁶ Ω m² in the ab plane and 34.5 along c, with a harmonic mean of 40.8."]}, "run_times": {"this_property": ["r²SCAN single point with band energies, 53 runs (16 atoms, 240 k-points, spin-polarised): from 82 s to 6.2 min (both of those: bands at 320 k-points) on 16 vCPUs, summing to 2.2 h.", "BoltzTraP2, band interpolation and Boltzmann transport, 4 runs (16 atoms, 14 bands): from 2 s (98 irreducible k-points) to 16 s (1,951 irreducible k-points) on 4 vCPUs (Intel Xeon), summing to 24 s.", "BoltzTraP2, band interpolation and Boltzmann transport, 2 runs (16 atoms, 14 bands): 59 s (5,492 irreducible k-points) and 12 min (15,661 irreducible k-points) on 32 vCPUs.", "Together these used 43 vCPU-hours."]}}